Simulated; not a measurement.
{"step": "Ta(CH3OH)(CH3O)4(NH2)* → Ta(CH3O)4(NH2)* + CH3OH*", "face": "ε-TaN(10-11)", "about": "Part of a network of reactions for the thermal atomic layer deposition of TaN on itself. The slab was cut from the crystal at rev-vdW-DF2's lattice (a = 5.210, c = 2.913 Å), and is 9.2 Å thick, with its lowest 58% of atoms held and N outermost. In rev-vdW-DF2 it had the lowest surface energy of 12 endings with the film's own formula, of 4 low-index faces that aren't polar, each in its smallest cell. In rev-vdW-DF2's tests of this slab with Cl, CO and an adatom, a finer k-mesh than the energies' moved an energy of adsorption by up to 0.02 eV (0.7%), a wider cell (where the site was the same) by 0.006 eV (0.3%), and more held layers by 0.03 eV (1.1%), where the percentages are of those energies' mean size. Vibrations are taken on a rigid slab, so by the reduced mass the stretch of a bond to one of its N, other than H's, can be a quarter or more too low. The film is taken to be this form of the crystal, though it may grow in another, or be amorphous.", "method": "Plane-wave PAW DFT in our DFT code. rev-vdW-DF2 made the structures and vibrations, from starts that learned potentials proposed, and r²SCAN+rVV10, optB88-vdW and RPBE are single points on those structures. optB88-vdW is close kin to rev-vdW-DF2, so their agreement shows little, and RPBE has no dispersion, so it binds large fragments too weakly. A star marks what is adsorbed. Each fragment is alone in its cell on a clean face, where a film that grows is crowded and rough. Energies are electronic, with no zero-point energy unless they say so. The slab is Ta84N84, with its lowest 98 atoms held, in a cell of 1.96 nm² by 27.5 Å, with a dipole correction. Its k-mesh is 2×2 shifted for structures and 2×2 shifted for energies, which are extrapolated from a Gaussian smearing of 0.2 eV. Each energy had a search for lower electronic states. rev-vdW-DF2's also tested for a magnet, and the other methods have spin only where it found one. Wavenumbers are with the slab held still, so by the reduced mass the stretch of a bond to one of its atoms is too low, by up to about half where that atom is much the lighter. Reactants and products are each at their lowest found, and apart, from runs that aren't among those timed here. Atoms count as bonded within 1.22 times the sum of their covalent radii plus 0.1 Å, and hollows of different stacking aren't told apart.", "search": "The learned potential PET-MAD began 18 scans and 40 guesses with the bonds half made, and refined the lowest, which it also tried at 24 other places. Another learned potential climbed from 32 copies of the lowest tops. DFT tried 3 of the lowest paths, and a lower one may exist. Moves between sites and conformers are taken to be faster than the step. One calculator jumped between all these structures, which is the likely cause of any warning on its trajectory's energy.", "known_errors": ["Against 15 barriers of small molecules on Ru, Rh, Ir and NiAl, derived from measurements (three are those of functionals that match molecular beams, one of them RPBE), the mean absolute error was 0.41 eV (46% of the mean size) in rev-vdW-DF2, 0.50 (55%) in r²SCAN+rVV10, 0.35 (39%) in optB88-vdW and 0.16 (18%) in RPBE. On average rev-vdW-DF2 put the 7 from the gas 0.56 eV (77%) too low, the 5 splittings on the surface 0.29 eV (31%) too low and the 3 recombinations 0.28 eV (22%) too high. In rev-vdW-DF2, 29 differences between them of over 0.2 eV (0.87 on average) were 58% off, and 86% had the right sign. So rev-vdW-DF2 missed our pass mark (0.2 eV and 25%, with differences under 50% off and 85% right in sign). RPBE met it. Trends between faces are barely tested. No measured case had a halogen, a precursor or a large ligand, or was on Mo or a silicide.", "In all 26 whole reactions that were checked against tabulated enthalpies (of metal halides, carbonyls and RuO₄), all four methods put the way from the gaseous precursor to the film too far uphill, by a mean 1.6 to 1.9 eV a molecule (47% to 57% of the mean size). Their spread doesn't show this error, and how it's shared among the steps is unknown.", "A random 162 steps were searched again on PET-MAD alone, about three times as hard and from another seed. In rev-vdW-DF2 its top was over 0.1 eV lower (about 14% of a typical barrier) in 24, and that much higher in 11. Only 10 of the lower ones were converged saddles that lead to the products, and those were at most 0.5 eV lower.", "As a test of the program alone, VASP made r²SCAN+rVV10 single points on the same structures for 1099 steps of smaller fragments without spin. Its barriers differed from our DFT code's by a mean 0.004 eV (0.6% of their mean size), and by at most 0.03."], "outcome": "The top is a saddle that was converged on DFT's forces, with a negative curvature along its mode. DFT relaxations from its two sides gave the structures before and after it. Those could stop at 0.05 eV/Å, so either may be a shelf and no true minimum.", "top_above_the_reactants_eV": {"rev-vdW-DF2": 0.3, "r²SCAN+rVV10": 0.33, "optB88-vdW": 0.31, "RPBE": 0.35, "range": "0.05 eV, 16% of their mean size (0.03 eV without RPBE)"}, "reaction_energy_eV": {"rev-vdW-DF2": -1.32, "r²SCAN+rVV10": -1.38, "optB88-vdW": -1.23, "RPBE": -0.99, "range": "0.39 eV, 32% of their mean size (0.15 eV without RPBE)", "signs": "agree"}, "rates": {"about": "By transition-state theory, at kT/h over the highest in free energy of the top and the two sides, with no tunnelling, diffusion or count of equivalent paths. Where two fragments meet, a constant is per site, and is to be multiplied by both coverages. The adsorbate's atoms vibrate harmonically on a rigid slab, with imaginary modes and those under 50 cm⁻¹ raised to that, which understates the entropy of what is loosely bound.", "°C": [200, 300, 400], "forward": {"rev-vdW-DF2_zero_point_change_to_the_top_eV": -0.03, "rev-vdW-DF2_prefactor_over_the_top_at_300_°C_per_s": "1.3e+12", "log10_rate_constant_per_s": {"rev-vdW-DF2": [9.3, 9.7, 10.1], "r²SCAN+rVV10": [8.9, 9.4, 9.8], "optB88-vdW": [9.2, 9.7, 10.0], "RPBE": [8.6, 9.2, 9.7], "range": [0.7, 0.5, 0.4], "range_without_RPBE": [0.4, 0.3, 0.3]}}, "backward": {"rev-vdW-DF2_zero_point_change_to_the_top_eV": 0.02, "rev-vdW-DF2_prefactor_over_the_top_at_300_°C_per_s": "2.3e+11", "log10_rate_constant_per_s": {"rev-vdW-DF2": [-6.0, -3.0, -0.9], "r²SCAN+rVV10": [-7.0, -3.8, -1.6], "optB88-vdW": [-5.2, -2.3, -0.3], "RPBE": [-3.2, -0.7, 1.1], "range": [3.8, 3.1, 2.7], "range_without_RPBE": [1.8, 1.5, 1.3]}}}, "in_rev-vdW-DF2": {"apart": {"Ta(CH3OH)(CH3O)4(NH2)*": "Ta to 1 N and 4 Ta; O to 1 Ta (×2); N to 1 Ta", "Ta(CH3O)4(NH2)*": "Ta to 2 N and 4 Ta; O to 2 Ta; O to 1 Ta (×2); N to 1 Ta", "CH3OH*": "O to 1 Ta"}, "along_the_path": {"before": {"eV_against_the_top_on_the_structures_mesh": -0.03, "parting_Ta1–O6_Å": 2.37, "bonded": "Ta to 1 N and 4 Ta; O to 1 Ta (×2); N to 1 Ta"}, "top": {"eV_against_the_top_on_the_structures_mesh": 0.0, "parting_Ta1–O6_Å": 2.73, "bonded": "Ta to 1 N and 4 Ta; O to 1 Ta (×2); N to 1 Ta"}, "after": {"eV_against_the_top_on_the_structures_mesh": -1.01, "parting_Ta1–O6_Å": 4.07, "bonded": "Ta to 1 N and 4 Ta; O to 1 Ta (×3); N to 1 Ta"}}, "at_the_top": {"bonds_to_the_slab_Å": {"Ta1–N(s)": [2.29], "Ta1–Ta(s)": [2.99, 3.12, 3.46, 3.5], "O17–Ta(s)": [2.09], "O27–Ta(s)": [2.09], "N28–Ta(s)": [2.12]}, "own_bonds_Å": {"C2–O6": 1.44, "Ta1–O12": 2.0, "C8–O12": 1.41, "Ta1–O17": 2.2, "C13–O17": 1.44, "Ta1–O22": 2.02, "C18–O22": 1.4, "Ta1–O27": 2.13, "C23–O27": 1.44, "Ta1–N28": 2.32}, "bader_charge_e": -0.7, "bader_charges_e": {"Ta1": 2.26, "C2": 0.46, "O6": -1.12, "C8": 0.55, "O12": -1.11, "C13": 0.46, "O17": -1.15, "C18": 0.54, "O22": -1.13, "C23": 0.46, "O27": -1.15, "N28": -1.25}, "work_function_eV": {"clean": 4.27, "with_it": 3.71}, "d_band_centre_of_the_bonded_atoms_when_clean_eV": 0.9, "largest_move_of_a_slab_atom_Å": 0.2, "wavenumbers_cm-1": "70i 59 69 77 88 96 105 116 121 130 138 140 155 162 172 179 182 209 214 217 232 250 265 288 301 305 324 332 342 364 390 407 428 465 492 514 544 748 810 829 957 988 1003 1056 1067 1090 1113 1126 1127 1128 1128 1134 1141 1146 1152 1356 1388 1400 1408 1412 1416 1419 1421 1426 1431 1432 1437 1442 1449 1453 1459 1497 2692 2878 2916 2919 2923 2925 2930 2940 2963 2981 2984 3005 3008 3027 3056 3183 3384 3450", "structure_Å": "Ta1 0.00 0.00 1.59; C2 -0.19 3.41 3.03; H3 -1.08 3.90 2.60; H4 0.49 4.19 3.40; H5 -0.48 2.75 3.86; O6 0.43 2.67 1.97; H7 1.22 2.17 2.33; C8 0.05 -0.19 4.67; H9 -0.65 -0.49 5.47; H10 0.57 0.73 4.99; H11 0.83 -0.98 4.58; O12 -0.67 0.00 3.48; C13 -2.50 -1.91 2.41; H14 -3.49 -1.42 2.38; H15 -2.01 -1.71 3.36; H16 -2.66 -2.99 2.27; O17 -1.67 -1.42 1.34; C18 2.99 0.09 2.60; H19 3.03 -1.01 2.54; H20 3.58 0.50 1.74; H21 3.49 0.42 3.52; O22 1.67 0.55 2.59; C23 0.49 -3.08 2.36; H24 0.20 -2.75 3.37; H25 -0.34 -3.61 1.88; H26 1.36 -3.75 2.43; O27 0.88 -1.94 1.58; N28 -2.01 1.15 1.58; H29 -2.68 0.53 2.04; H30 -1.93 1.96 2.20; Ta(s) 0.36 0.78 -1.28; Ta(s) -2.02 -1.63 -0.70; Ta(s) 1.26 -1.97 -0.48; Ta(s) -2.25 1.75 -0.44; N(s) 1.70 -0.03 0.05"}}, "notes": ["Whatever has over nine atoms other than H is in a wider cell than the rest. Each energy is taken against its own cell's clean slab."], "run_times": ["a search for a fragment's poses with the learned potential PET-MAD (198 atoms): 2,543 s on 16 vCPUs (Intel Xeon).", "a search for a step's saddles with the learned potential PET-MAD (198 atoms): 2,542 s on 16 vCPUs (AMD EPYC).", "rev-vdW-DF2 search for a saddle and its ends in our DFT code, with the learned potential PET-MAD choosing the steps, 2 runs (198 atoms): 9,050 to 9,920 s each on 16 vCPUs (Intel Xeon).", "rev-vdW-DF2 relaxation of a slab in our DFT code (168 atoms): 202 s on 16 vCPUs (Intel Xeon).", "a run of our DFT code that needed more memory, 2 runs (168 to 198 atoms): 312 to 728 s each on 16 vCPUs (AMD EPYC, Intel Xeon).", "rev-vdW-DF2 single point on a slab in our DFT code, with a search for lower electronic states, 2 runs (168 to 198 atoms): 890 to 1,058 s each on 32 vCPUs (AMD EPYC, Intel Xeon).", "r²SCAN+rVV10 single point on a slab in our DFT code, with a search for lower electronic states, 2 runs (168 to 198 atoms): 1,000 to 1,143 s each on 16 vCPUs (Intel Xeon).", "optB88-vdW single point on a slab in our DFT code, with a search for lower electronic states, 2 runs (168 to 198 atoms): 239 to 496 s each on 16 vCPUs (AMD EPYC, Intel Xeon).", "RPBE single point on a slab in our DFT code, with a search for lower electronic states, 2 runs (168 to 198 atoms): 193 to 431 s each on 16 vCPUs (AMD EPYC, Intel Xeon).", "rev-vdW-DF2 single point on a slab in our DFT code, with a search for lower electronic states (168 atoms): 192 s on 16 vCPUs (AMD EPYC).", "searches for saddles and their ends with a learned potential, and not DFT (198 atoms): 66 s on one shared H100.", "rev-vdW-DF2 force constants of an adsorbate by finite differences in our DFT code, 5 runs (198 atoms): 3,814 to 6,174 s each on 16 vCPUs (AMD EPYC, Intel Xeon)."]}